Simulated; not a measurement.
{"formula": "Ti4CoSb2", "space_group": "I4/mcm", "property": "Mössbauer parameters", "of": {"nucleus": "121Sb"}, "method": {"name": "r²SCAN", "program": "dft", "known_error": "In our tests its isomer shifts missed 16 measured ones by 0.5 mm/s on average, and its quadrupole couplings missed 83 measured ones of various elements, three of them Sb's, by 10% in the median."}, "notes": ["The parameters are for atoms at rest. Velocities are for the γ ray of 37.13 keV. The coupling is eQVzz, for the ground level's tabulated quadrupole moment Q of −543 mb (Stone, IAEA, INDC(NDS)-0833, 2021).", "The hyperfine field rests on the calculated magnetic order, leaves out its orbital and dipolar parts, and isn't given as a value. At Sb in Pd₂MnSb it was 15% too large (Phys. Rev. C 13, OSTI 7362589).", "The isomer shift is against InSb, from the density at the nucleus by a straight line that is fitted to the measured shifts of 16 sites. In our tests that line put InSb itself at +0.47 mm/s, and not at zero. How well it ranks similar crystals hasn't been tested.", "Spin–orbit coupling is left out, which can move the gradients at and beside Sb. In our tests it moved some heavy elements' by next to nothing, and Bi's in Bi₂Se₃ by over half.", "The gradients are those of the magnetic state, whose order, uneven filling of the orbitals or slight distortion can give a site a gradient or an asymmetry that the structure's symmetry forbids.", "The remaining notes are on the crystal's structure and ground state.", "r²SCAN puts the magnetic metals Cr, Fe and Co too low in energy beside many of their compounds, so one that has been made can seem unstable, most of all where that element is among its competing phases."], "caution": "The crystal's structure or ground state is in some doubt; see the notes after the results.", "structure": {"cell": {"a": 10.335, "c": 4.833}, "sites": [["Ti", "16k", 0.08, 0.199, 0], ["Co", "4a", 0, 0, 0.25], ["Sb", "8h", 0.145, 0.645, 0]], "relaxed_in": "r²SCAN", "starting_structure": "a calculated one, made by putting other elements into a structure from the Materials Project or the Crystallography Open Database and relaxing it with the learned potential PET-OMat"}, "values": {"sites": {"Sb": {"isomer_shift_mm_per_s": 1.11, "quadrupole_coupling_mm_per_s": -2.7, "Vzz_1e21_V_per_m2": 6.16, "asymmetry": 0.35, "Vzz_axis": "along c", "contact_hyperfine_field_T": null}}}, "ground_state": {"method": "r²SCAN", "program": "dft", "energy_above_hull_meV_per_atom": 49, "magnetic_order": "antiferromagnetic", "kind_of_order_is_decided_in_this_method": false}, "notes_on_the_results": {"notes": ["At Sb the calculation gives a contact hyperfine field of size 7.9 T.", "By Löwdin's projections, Sb's valence shell holds 1.63 s and 3.90 p electrons, of which the p orbital along the axis of Vzz holds 1.30 electrons, and the two across it 1.30 each on average. These counts move charge from anions to cations, so they compare only between sites with like neighbours, and to about 0.03 electron. In our tests an imbalance of under 0.2 electron followed the gradient poorly. In a few test crystals an s electron was worth about −19 mm/s of shift, and a p electron +1.", "The remaining notes are on the crystal's structure and ground state.", "The magnetic order is undecided, since the lowest states are too close to rank with confidence. Only some starts reach its moments, and DFT often gives such a metal moments that the real one lacks, so this one's may not be real."]}, "run_times": {"this_property": ["r²SCAN single point with electric field gradients, 2 runs (28 atoms, spin-polarised): 47 s (108 k-points) and 59 s (192 k-points) on 16 vCPUs (AMD EPYC).", "r²SCAN single point (28 atoms, 180 k-points, spin-polarised): 99 s on 16 vCPUs (AMD EPYC).", "Together these used 55 vCPU-minutes."]}}